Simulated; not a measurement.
{"formula": "RbTl2F8", "space_group": "C2/m", "property": "effective masses", "method": {"name": "r²SCAN without spin–orbit coupling or phonons, as the bare bands' conductivity masses, averaged over each edge's carriers at 300 K", "program": "The DFT code and BoltzTraP2 26.3.1", "known_error": "We have no test on magnets, whose masses depend strongly on the functional."}, "notes": ["A carrier's mass is the harmonic mean over directions.", "The distance to the next band is the least at one k-point, among the states within 0.1 eV of the edge.", "A density-of-states mass is that of one band with both spins which would hold as many carriers.", "Spin–orbit coupling on its heavy atoms can change the masses markedly.", "The moments are held in their order, which a real crystal may have lost at 300 K. Another order, even of nearly the same energy, can halve or double a heavy mass.", "Values are capped at 50 mₑ. A heavier mass is only rough, and the interpolation's noise can make it far too light.", "Coordinates of k are in the reciprocal axes of the conventional cell.", "The remaining notes are on the crystal's structure and ground state.", "Where the moments lie on non-metals, the gap in r²SCAN can be far narrower than a hybrid functional's.", "r²SCAN can choose the wrong magnetic order, or give one to a crystal that really has none."], "caution": "Some of these results are doubtful; see the notes after them.", "values": {"electron_mass_mₑ": 2.4, "electron_masses_by_direction_mₑ": {"at 2° from c": 0.93, "at 2° from the normal to the bc plane": 11, "along b": 12}, "electron_density_of_states_mass_mₑ": 2.2, "effective_density_of_conduction_states_at_300_K_per_cm3": 8.2e+19, "conduction_bottom_at": "zone-boundary point k = (0, 1, 0.5)", "distance_to_the_next_conduction_band_of_its_spin_eV": 3.53, "distance_to_the_conduction_bottom_of_the_other_spin_eV": 1.59, "hole_mass_mₑ": 3.0, "hole_masses_by_direction_mₑ": {"along a": 1.5, "normal to the ab plane": 2.9, "along b": "over 50"}, "hole_density_of_states_mass_mₑ": 4.5, "effective_density_of_valence_states_at_300_K_per_cm3": 2.4e+20, "valence_top_at": "zone-boundary point k = (0.5, 0.5, −0.5)", "distance_to_the_next_valence_band_of_its_spin_eV": 0.04, "distance_to_the_valence_top_of_the_other_spin_eV": 0.04}, "structure": {"cell": {"a": 6.776, "b": 11.201, "c": 4.24, "beta": 94.33}, "sites": [["Rb", "2a", 0, 0, 0], ["Tl", "4h", 0, 0.31, 0.5], ["F", "4g", 0, 0.2604, 0], ["F", "4i", 0.4455, 0, 0.205], ["F", "8j", 0.1974, 0.1385, 0.5275]], "relaxed_in": "r²SCAN", "starting_structure": "a calculated one from the Alexandria database"}, "ground_state": {"method": "r²SCAN", "program": "dft", "energy_above_hull_meV_per_atom": 6, "magnetic_order": "ferromagnetic", "kind_of_order_is_decided_in_this_method": false}, "notes_on_the_results": {"notes": ["Holes, whose edge lies at the zone-boundary point k = (0.5, 0.5, −0.5): 1.53 mₑ along a, 2.86 normal to the ab plane and 110 along b, with a harmonic mean of 2.96. Their density-of-states mass, that of one band with both spins which would hold as many carriers as all their valleys do, is 4.47 mₑ. At the edge's own wavevector, the next band of its spin lies 0.13 eV lower. Among the states within 0.1 eV of the edge, that vertical distance falls to about 0.04 eV. The other spin's edge lies about 0.04 eV lower.", "The gap of these bands, 1.47 eV, is well under HSE06's, 3.03, so their edges may be other states than the real ones, or have other shapes.", "The remaining notes are on the crystal's structure and ground state.", "The magnetic order is undecided, since the lowest states are too close to rank with confidence."]}, "run_times": {"this_property": ["r²SCAN single point with band energies, 6 runs (11 atoms, 240 k-points, spin-polarised): from 11 s (bands at 290 k-points) to 35 s (bands at 320 k-points) on 16 vCPUs, summing to 2.4 min.", "BoltzTraP2, band interpolation and Boltzmann transport (11 atoms, 15 bands, 624 irreducible k-points): 19 s on 4 vCPUs (AMD EPYC).", "Together these used 40 vCPU-minutes."]}}